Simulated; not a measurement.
{"property": "core-level binding energies and their shifts (XPS)", "surface": "bare monoclinic HfO₂(-111)", "species": "SiH4 (silane), after a reaction on the surface. It is split into SiH3 (bonded to the surface's O) and H (bonded to the surface's Hf). Within the adsorbate 1 Si–H bond opened.", "structure_from": "r²SCAN+rVV10 in our DFT code relaxed it, after a search with a learned potential. That search was for the whole adsorbate and met this product on the way, so other products may lie lower, and the barrier to it wasn't calculated. In that functional it lies at -0.92 eV from the clean slab and the free adsorbate.", "series": ["Core levels of the products of the adsorption of the hydrides of Si, P, S and Cl on bare monoclinic HfO₂(-111), changing the element", "Core levels of the products of the adsorption of the chlorosilanes on bare monoclinic HfO₂(-111), changing the number of Cl", "Core levels of the products of the adsorption of the methylsilanes on bare monoclinic HfO₂(-111), changing the number of methyl groups", "Core levels of the products of the adsorption of the dimethylaminosilanes on bare monoclinic HfO₂(-111), changing the number of amino groups", "Core levels of the products of the adsorption of SiHx on bare monoclinic HfO₂(-111), changing the number of H", "Core levels of the products of the adsorption of the compounds SiX4 on bare monoclinic HfO₂(-111), changing the ligands", "Core levels of the products of the adsorption of the compounds MH4 on bare monoclinic HfO₂(-111), changing the central atom M", "Core levels of the products of the adsorption of SiH4 on bare oxides, changing the oxide", "Core levels of the products of the adsorption of SiH4 on bare HfO₂, changing its form and face", "Core levels of the products of the adsorption of SiH4 on monoclinic HfO₂(-111), changing how the surface is ended"], "slab": "The slab was cut from the bulk crystal, with 3 trilayers, of which the lowest is held. Its back is bare and relaxed. Here its cell has 72 O, 36 Hf, Si and 4 H in all, on 1.31 nm², which makes 0.76 of the added species per nm².", "definition": "A binding energy is the energy that takes one electron out of that atom's core shell, with the other electrons relaxed and the nuclei held, as in the main line of an X-ray photoelectron spectrum (XPS). It counts from the clean face's vacuum level, with the substrate's own lines held where they are on the clean face, as spectra are aligned in practice. A measured spectrum counts from the sample's Fermi level, and so lies several eV lower, so it's the distances between the lines here, the substrate's included, that compare with one. A shift is this line less the other, so that a positive one is a higher binding energy. Its initial-state part is the change in the depth of the shell's Kohn–Sham level without a hole, and its final-state part is the rest, which is negative where the hole is better screened. Satellites, multiplets and vibrations are left out.", "method": "Plane-wave PAW DFT in VASP 6.6.1, in r²SCAN, HSE06 and PBEsol, all on that one structure, with a cutoff of 450 eV, real-space projectors, Gaussian smearing of 0.05 eV, the Γ point, and the Coulomb kernel cut off across the vacuum. The PAW files are O, Hf_sv_GW, Si_GW and H. Each energy is the difference of two self-consistent total energies, with and without the hole (ΔSCF). The hole is spherical and has no spin, and the rest of the core is frozen. The runs have no spin. The electron leaves the slab. Our own classical correction turns the thin slab, with a hole in every cell, into a thick solid with one hole. It treats the hole as a charge in a layered dielectric (after Komsa and Pasquarello, Phys. Rev. Lett. 110, 095505, 2013), whose permittivity is the slab's own answer to a field in r²SCAN. With a hole the bands' fillings are held, with few or no empty bands, so VASP's warnings of too few bands and of their order are expected. The energy is minimised until a step gains under 3 meV, or for at most 16 steps (twice, if those still gain over 30), in PBEsol from the ground state's orbitals, and then in each other functional from the last one's. That aims at the state which grows out of the ground state, though where the hole pulls an empty level down, electrons can drift into it. Charges are Bader's, from critic2, and count the hole's own. They're only a rough guide to a shift, since a hole makes its atom's basin swell, and the border between two atoms of one element moves easily. So a species' gain of Bader electrons overstates what the hole draws from the slab, most of all where its atom is bonded to the surface. A bond here is a distance within about 0.4 Å of the sum of two covalent radii. For H that is 0.3 Å, so a line's fragment may be named without an H that bridges to the surface.", "scale": "The calculation gives only differences, so each functional is made to match one measured line of each element, which no shift depends on: Si 2p3/2 at 107.1 eV in SiH4 gas (our estimate from the 107.3 eV that Ozaki et al., 2016 give for Si 2p, which we take for the doublet's centre); O 1s at 539.9 eV in H2O gas (as given by Ozaki et al., 2016); Hf 4f7/2 at 14.2 eV from the Fermi level in hafnium (as given by the X-Ray Data Booklet), with HSE06 made to match r²SCAN on HfCl4 gas instead. ", "known_errors": "Our lab check was on OH, water and small molecules on oxides, half of them on TiO₂. r²SCAN missed 14 measured shifts between two lines of one element in one sample by 0.30 eV on average, or 11% of their mean size (HSE06 by 0.31 eV and PBEsol by 0.29 eV), and by 1.1 at most, and had the right sign in 14 of the 14 of 0.2 eV or more. It missed 4 distances between lines of unlike elements by 0.34 eV on average, or 0.16% (HSE06 by 0.26 eV and PBEsol by 0.53 eV), and by 0.5 at most. That met our own marks. It had no case like this one, with such a species on this sort of substrate, so these values' errors may be larger. A transition metal's own line in a compound is less sure: r²SCAN missed 6 measured shifts of Ti, Cr, Fe and Co between gases by 0.45 eV on average, or 18% (HSE06 by 0.30 eV). The scale of Hf is set in a metallic crystal, and carries over to other materials less well. On such scales r²SCAN's binding energies of gases were off from measurements by -0.1 to +0.1 eV for Sn, -1.2 to -0.3 eV for Ti, -1.1 to -0.3 eV for Cr, +0.3 to +0.4 eV for Fe and +0.2 to +0.9 eV for Co (at most 0.3%), and no other element was tested. A distance between such a line and another element's has that error too, and shifts between like compounds should be surer. On the molecules by which we chose the PAW files, r²SCAN's shifts differed on average from those of all-electron PySCF, whose whole core relaxes, by 0.18 eV for Si (7%; 6 molecules; 0.11 eV in the final-state part alone), 0.03 eV for O (2%; 8 molecules; 0.05 eV in the final-state part alone) and 0.04 eV for Hf (2%; 3 molecules; 0.25 eV in the final-state part alone). In tests on a few insulators and semiconductors, a line moved by 0.03 eV on average and 0.16 at most with the holes twice as far apart, at the same coverage (21 holes, in PBEsol); by 0.03 eV on average and 0.10 at most with a thicker slab (9 holes, in PBEsol); by 0.01 eV on average and 0.08 at most with a finer k-mesh (15 holes, in PBEsol); by 0.03 eV on average and 0.13 at most with a cutoff of 600 eV and exact projectors (9 holes, in r²SCAN). Between our thin slabs of one compound, the distance of the substrate's own lines from each other varies by up to about 0.4 eV (0.7 in SrTiO₃). No shift of a surface species from a free molecule was checked against measurements, and such a one also has the error of the face's vacuum level. The lines are for this coverage, and include the field of the species in the other cells. In three PBEsol tests outside metals, a quarter of the coverage moved a line by 0.14 to 0.37 eV, or 14 to 27% of the species' change to the vacuum level. A line also depends on its structure: bonds 0.02 Å shorter moved one molecule's Hf 4f by 0.22 eV.", "substrate": {"about": "Its own lines are of a hole on one atom near the clean slab's middle, which is only 4 Å under its outermost atoms, moved by their initial-state shifts to the mean of that element's atoms there.", "binding_energy_eV": {"Hf 4f7/2": {"r²SCAN": 21.57, "HSE06": 21.54, "PBEsol": 21.24}, "O 1s": {"r²SCAN": 535.48, "HSE06": 535.48, "PBEsol": 535.65}}, "standard_deviation_of_those_atoms'_levels_in_r²SCAN_eV": {"Hf": 0.1, "O": 0.33}, "electronic_permittivity_in_the_slab's_middle_in_r²SCAN": 4.5, "change_of_the_vacuum_level_from_the_clean_face's_in_r²SCAN_eV": 0.31}, "lines": [{"line": "Si 2p3/2", "atom": "Si1", "which_is": "Si in SiH3, bonded to 3 H, and to O of the surface", "atoms_like_it_with_itself": 1, "bond_lengths_ang": {"H": [1.48, 1.49, 1.5], "surface O": [1.66]}, "height_over_the_clean_face's_outermost_heavy_atom_ang": 1.6, "binding_energy_eV": {"r²SCAN": 105.84, "HSE06": 105.88, "PBEsol": 105.77}, "shifts": [{"from": "free SiH4's Si bonded to 4 H", "eV": {"r²SCAN": -1.26, "HSE06": -1.22, "PBEsol": -1.33}, "initial-state_part_in_r²SCAN_eV": 0.21, "final-state_part_in_r²SCAN_eV": -1.47}], "in_r²SCAN": {"bader_charge_without_and_with_the_hole_e": [2.77, 2.17], "species'_gain_of_bader_electrons_with_the_hole": 0.32, "correction_for_the_hole's_images_already_included_eV": 2.59}}, {"line": "O 1s", "atom": "O2", "which_is": "surface O bonded to 2 Hf, and to Si of the species", "atoms_like_it_with_itself": 1, "bond_lengths_ang": {"Hf": [2.09, 2.22], "species Si": [1.66]}, "height_over_the_clean_face's_outermost_heavy_atom_ang": 0.1, "binding_energy_eV": {"r²SCAN": 535.92, "HSE06": 535.88, "PBEsol": 536.03}, "shifts": [{"from": "the substrate's own line", "eV": {"r²SCAN": 0.44, "HSE06": 0.4, "PBEsol": 0.38}, "initial-state_part_in_r²SCAN_eV": -0.23, "final-state_part_in_r²SCAN_eV": 0.67}], "in_r²SCAN": {"bader_charge_without_and_with_the_hole_e": [-1.49, -0.89], "correction_for_the_hole's_images_already_included_eV": 2.38}}, {"line": "Hf 4f7/2", "atom": "Hf3", "which_is": "surface Hf bonded to H and 6 O", "atoms_like_it_with_itself": 1, "bond_lengths_ang": {"H": [1.87], "O": [2.09, 2.15, 2.16, 2.18, 2.22, 2.32]}, "height_over_the_clean_face's_outermost_heavy_atom_ang": -0.8, "binding_energy_eV": {"r²SCAN": 21.12, "HSE06": 21.05, "PBEsol": 20.83}, "shifts": [{"from": "the substrate's own line", "eV": {"r²SCAN": -0.45, "HSE06": -0.49, "PBEsol": -0.41}, "initial-state_part_in_r²SCAN_eV": -0.53, "final-state_part_in_r²SCAN_eV": 0.08}], "in_r²SCAN": {"bader_charge_without_and_with_the_hole_e": [2.56, 2.64], "correction_for_the_hole's_images_already_included_eV": 2.26}}], "agreement_of_the_functionals": {"shifts_whose_sign_they_agree_on": 3, "shifts_whose_sign_they_disagree_on": 0, "their_mean_span": "0.08 eV, or 12% of the shifts' mean size"}, "clean_face's_top_atoms'_binding_energies_in_r²SCAN_eV": ["O bonded to 2 Hf, 0.0 Å deep: 534.35", "Hf bonded to 6 O, 1.4 Å deep: 21.67", "O bonded to 3 Hf, 0.5 Å deep: 535.17", "Hf bonded to 7 O, 1.4 Å deep: 21.33", "O bonded to 4 Hf, 2.2 Å deep: 535.37", "O bonded to 3 Hf, 1.0 Å deep: 535.04", "O bonded to 3 Hf, 2.5 Å deep: 535.28"], "structure": {"about": "In Å, with z along the outward normal. The atoms with lines are numbered, and the rest of the species and the slab's nearest atoms follow.", "cell_ang": [[11.87, 0.0, 0.0], [-4.945, 11.033, 0.0], [0.0, 0.0, 22.0]], "atoms": ["Si1 0.00 0.00 0.00", "O2 0.19 0.66 -1.51", "Hf3 -1.58 1.67 -2.39", "H 0.03 1.02 1.07", "H -1.19 -0.88 0.11", "H 1.19 -0.89 0.18", "H -1.92 1.49 -0.56", "Hf 1.18 -0.19 -3.14", "O -0.20 3.22 -2.50", "O -0.53 0.70 -4.00", "O -2.64 3.53 -2.08", "O -3.33 1.68 -3.69", "O -2.67 -0.37 -2.23", "O -0.04 -1.79 -2.66", "O 2.99 -0.22 -2.06", "O 2.14 1.77 -3.53", "Hf -2.09 -2.35 -2.74", "Hf -1.42 5.03 -2.75", "Hf -4.54 0.09 -3.02", "Hf -4.51 3.57 -3.01"]}, "run_times": ["the ground state of a slab in VASP, in PBEsol and then r²SCAN and then HSE06, with its answer to a field (113 atoms): 2,636 s on 16 vCPUs (AMD EPYC).", "a core hole of a slab in VASP, in PBEsol and then r²SCAN and then HSE06, 3 runs (113 atoms): 1,313 to 2,327 s each on 16 vCPUs (AMD EPYC, Intel Xeon)."]}